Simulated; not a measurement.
{"formula": "KPuI6", "space_group": "R-3", "property": "band gap", "method": {"name": "HSE06, without phonons or spin–orbit coupling", "program": "dft", "known_error": "We have no test on such magnets, and in our tests on four magnetic dioxides of actinides HSE06 missed the measured gap by 0.3 eV on average."}, "notes": ["Whether the gap is direct is judged in the zone of the magnetic cell, which is twice as large as the crystal's primitive cell and folds its bands.", "Spin–orbit coupling, which is left out, splits a partly filled f shell, and may change this gap markedly.", "The remaining notes are on the crystal's structure and ground state.", "A partly filled 5f shell has several states in r²SCAN, and a calculation can end in one that is up to 0.1 eV per atom above the lowest, with another gap and another ranking of the magnetic orders.", "r²SCAN puts the filled 5f levels of plutonium too high and the empty ones too low, so the real gap may be much wider than r²SCAN's, as it was by 1.5 to 2 eV in our tests of three dioxides.", "r²SCAN+rVV10 can choose the wrong magnetic order, or give one to a crystal that really has none."], "caution": "The crystal's structure or ground state is in some doubt; see the notes after the results.", "structure": {"cell": {"a": 7.657, "c": 21.152}, "sites": [["K", "3a", 0, 0, 0], ["Pu", "3b", 0, 0, 0.5], ["I", "18f", -0.0061, 0.3828, 0.0876]], "relaxed_in": "r²SCAN+rVV10", "starting_structure": "a calculated one from the Alexandria database"}, "values": {"band_gap_eV": 0.54, "gap_type": "direct", "least_direct_gap_eV": 0.54, "band_gap_with_spin_orbit_eV": null}, "ground_state": {"method": "r²SCAN+rVV10", "program": "dft", "energy_above_hull_meV_per_atom": 140, "band_gap_eV": 0.4, "band_gap_with_spin_orbit_eV": 0.35, "magnetic_order": "antiferromagnetic"}, "notes_on_the_results": {"notes": ["HSE06 with spin–orbit coupling isn't set up here for magnets. The change that the coupling makes in r²SCAN+rVV10 would leave a gap of 0.48 eV, but what it does to this partly filled shell there needn't hold in HSE06.", "The remaining notes are on the crystal's structure and ground state.", "The ground state's moments on plutonium are the spins alone, without the orbital moments that spin–orbit coupling brings. The real moments on plutonium, and their order, may be quite different, or they may vanish.", "In its magnetic order, a distortion strains the crystal by up to 0.4% and shifts atoms by up to 0.01 Å, which is averaged out in the structure that is given."]}, "run_times": {"this_property": ["HSE06 single point with band energies, 2 runs (16 atoms, 12 k-points, bands at 7 k-points, spin-polarised): 24 to 54 min each on 32 vCPUs (Intel Xeon).", "PBEsol+U single point, 2 runs (16 atoms, 6 k-points, spin-polarised): 21 s to 12 min each on 4 vCPUs (Intel Xeon).", "PBEsol+U search for the lowest filling of the orbitals (16 atoms, 6 k-points, spin-polarised, light settings): 13 min on 4 vCPUs (Intel Xeon).", "Together these used 43 vCPU-hours."]}}